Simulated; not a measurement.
{"formula": "C22H29BO4", "space_group": "P1", "property": "effective masses", "method": {"name": "r²SCAN+rVV10 without spin–orbit coupling or phonons, as the bare bands' conductivity masses, averaged over each edge's carriers at 300 K", "program": "The DFT code and BoltzTraP2 26.3.1"}, "notes": ["A carrier's mass is the harmonic mean over directions.", "The distance to the next band is the least at one k-point, among the states within 0.1 eV of the edge.", "Values are capped at 50 mₑ. A heavier mass is only rough, and the interpolation's noise can make it far too light.", "Coordinates of k are in the reciprocal axes of the conventional cell.", "The remaining notes are on the crystal's structure and ground state.", "In a crystal of molecules, the gap in r²SCAN+rVV10 was typically 35 to 45% narrower than by G₀W₀ in our tests."], "caution": "Some of these results are doubtful; see the notes after them.", "structure": {"cell": {"a": 6.132, "b": 9.086, "c": 10.064, "alpha": 69.05, "beta": 74.21, "gamma": 71.61}, "sites": [["C", "1a", 0, 0, 0], ["C", "1a", -0.0023, 0.2144, 0.3097], ["C", "1a", 0.0307, 0.7682, 0.2227], ["C", "1a", 0.0537, 0.5297, 0.4541], ["C", "1a", 0.1047, 0.0906, 0.8713], ["C", "1a", 0.1165, 0.103, 0.4424], ["C", "1a", 0.1351, 0.865, 0.0911], ["C", "1a", 0.161, 0.6343, 0.3105], ["C", "1a", 0.1696, 0.2361, 0.1671], ["C", "1a", 0.1672, 0.6384, 0.8822], ["C", "1a", 0.197, 0.4945, 0.5706], ["C", "1a", 0.3237, 0.968, 0.4116], ["C", "1a", 0.3498, 0.0514, 0.8287], ["C", "1a", 0.383, 0.8245, 0.0473], ["C", "1a", 0.4059, 0.5273, 0.8574], ["C", "1a", 0.4067, 0.593, 0.2636], ["C", "1a", 0.4863, 0.9212, 0.915], ["C", "1a", 0.5139, 0.6854, 0.1374], ["C", "1a", 0.686, 0.5169, 0.6416], ["C", "1a", 0.7892, 0.1669, 0.2995], ["C", "1a", 0.8006, 0.6172, 0.5018], ["C", "1a", 0.9449, 0.0346, 0.5741], ["H", "1a", -0.0016, 0.1908, 0.8008], ["H", "1a", 0.0339, 0.9767, 0.6667], ["H", "1a", 0.0562, 0.6417, 0.8123], ["H", "1a", 0.0838, 0.5962, 0.9948], ["H", "1a", 0.0791, 0.3274, 0.082], ["H", "1a", 0.1142, 0.4285, 0.6763], ["H", "1a", 0.1818, 0.7613, 0.8618], ["H", "1a", 0.2125, 0.6081, 0.5776], ["H", "1a", 0.2378, 0.1236, 0.1373], ["H", "1a", 0.2682, 0.8851, 0.3784], ["H", "1a", 0.3154, 0.2771, 0.1727], ["H", "1a", 0.3721, 0.4194, 0.5481], ["H", "1a", 0.4003, 0.4104, 0.8532], ["H", "1a", 0.3964, 0.8992, 0.51], ["H", "1a", 0.4288, 0.124, 0.7265], ["H", "1a", 0.4597, 0.0146, 0.3264], ["H", "1a", 0.5052, 0.5062, 0.9406], ["H", "1a", 0.5146, 0.487, 0.3282], ["H", "1a", 0.6749, 0.89, 0.8821], ["H", "1a", 0.6501, 0.173, 0.393], ["H", "1a", 0.7025, 0.6511, 0.1058], ["H", "1a", 0.6926, 0.6398, 0.4224], ["H", "1a", 0.7202, 0.2483, 0.2023], ["H", "1a", 0.7914, 0.7352, 0.5114], ["H", "1a", 0.7963, 0.1307, 0.5992], ["H", "1a", 0.8111, 0.0298, 0.0324], ["H", "1a", 0.8424, 0.0435, 0.2913], ["H", "1a", 0.842, 0.8032, 0.2516], ["H", "1a", 0.8821, 0.9438, 0.5572], ["B", "1a", 0.0532, 0.368, 0.4274], ["O", "1a", 0.1959, 0.2184, 0.478], ["O", "1a", 0.5337, 0.6091, 0.7205], ["O", "1a", 0.7239, 0.3699, 0.6767], ["O", "1a", 0.9168, 0.3714, 0.3381]], "relaxed_in": "r²SCAN+rVV10", "starting_structure": "a measured one from the Crystallography Open Database"}, "values": {"electron_mass_mₑ": 4.6, "electron_masses_by_direction_mₑ": {"along a": 2.5, "at 2° from [01−1]": 4.0, "at 6° from [1−1−1]": "over 50"}, "electron_density_of_states_mass_mₑ": 5.4, "effective_density_of_conduction_states_at_300_K_per_cm3": 3.2e+20, "conduction_bottom_at": "zone-boundary point k = (0.5, 0.5, 0)", "distance_to_the_next_conduction_band_eV": 0.74, "hole_mass_mₑ": 8.2, "hole_masses_by_direction_mₑ": {"along a": 2.8, "at 2° from the normal to the ab plane": "over 50", "at 18° from b": "over 50"}, "hole_density_of_states_mass_mₑ": 10, "effective_density_of_valence_states_at_300_K_per_cm3": 8.1e+20, "valence_top_at": "zone-boundary point k = (0.5, 0, 0.5)", "distance_to_the_next_valence_band_eV": 0.56}, "ground_state": {"method": "r²SCAN+rVV10", "program": "dft", "energy_above_hull_meV_per_atom": 133, "magnetic_order": "none"}, "notes_on_the_results": {"notes": ["The conduction band comes within 0.02 eV of its bottom at the zone-boundary point k = (0.5, 0, 0.5) too.", "Electrons, whose edge lies at the zone-boundary point k = (0.5, 0.5, 0): 2.52 mₑ along a, 4.04 at 2° from [01−1] and 210 at 6° from [1−1−1], with a harmonic mean of 4.62. Their band comes within 0.02 eV of that edge at the zone-boundary point k = (0.5, 0, 0.5), where the gap counts as direct. Their density-of-states mass, with all bands and valleys, is 5.45 mₑ. At the edge's own wavevector, the next band lies 0.89 eV higher. Among the states within 0.1 eV of the edge, that vertical distance falls to about 0.74 eV.", "Holes, whose edge lies at the zone-boundary point k = (0.5, 0, 0.5): 2.76 mₑ along a, 340 at 2° from the normal to the ab plane and 480 at 18° from b, with a harmonic mean of 8.17. Their density-of-states mass, with all bands and valleys, is 10.2 mₑ. At the edge's own wavevector, the next band lies 0.67 eV lower. Among the states within 0.1 eV of the edge, that vertical distance falls to about 0.56 eV.", "HSE06 puts the valence top at zone-boundary point k = (0.5, 0.5, 0), so the holes' masses may differ from these."], "on_the_method": {"known_error": "We have no test on crystals of molecules or on bands as narrow as its electrons' and holes', whose masses depend strongly on the functional, and whose real carriers often hop as small polarons."}}, "run_times": {"this_property": ["r²SCAN+rVV10 single point with band energies, 5 runs (56 atoms, 24 k-points): from 18 s (bands at 1 k-point) to 2.3 min (bands at 320 k-points) on 16 vCPUs (Intel Xeon), summing to 5.6 min.", "BoltzTraP2, band interpolation and Boltzmann transport (56 atoms, 2 bands, 243 irreducible k-points): 1 s on 4 vCPUs (AMD EPYC).", "Together these used 89 vCPU-minutes."]}}